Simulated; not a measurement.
{"formula": "Au2TeS", "space_group": "Cm", "property": "band gap", "method": {"name": "HSE06, without phonons or spin–orbit coupling, but for the values that name the coupling", "program": "dft", "known_error": "In our tests HSE06 closed several narrow gaps, of up to 0.3 eV, and an optical one of 0.75 eV. A zero can also be false where the real crystal has a lower symmetry."}, "notes": ["The calculation keeps the crystal's symmetry, so it could miss a gap that needs orbitals or charges to order, or atoms to pair."], "caution": "The crystal's structure or ground state is in some doubt; see the notes after the results.", "structure": {"cell": {"a": 8.349, "b": 3.752, "c": 6.425, "beta": 106.37}, "sites": [["Au", "2a", 0, 0, 0], ["Au", "2a", 0.5007, 0, 0.5346], ["Te", "2a", 0.6725, 0, 0.2565], ["S", "2a", 0.3514, 0, 0.7906]], "relaxed_in": "r²SCAN+rVV10", "starting_structure": "a calculated one from the Open Quantum Materials Database"}, "values": {"band_gap_eV": 0.0, "band_gap_with_spin_orbit_eV": 0.0}, "ground_state": {"method": "r²SCAN+rVV10", "program": "dft", "energy_above_hull_meV_per_atom": 25, "band_gap_eV": 0.0, "band_gap_with_spin_orbit_eV": 0.0, "magnetic_order": "none"}, "notes_on_the_results": {"notes": ["The bands touch, cross or nearly do, so any gap is under 0.05 eV.", "The band edges aren't followed once the gap has closed, so how far the bands overlap or have crossed is unknown.", "When HSE06 is made self-consistent with spin–orbit coupling, any gap is still under 0.05 eV.", "The remaining notes are on the crystal's structure and ground state.", "The ground state's bands, in r²SCAN+rVV10, touch or overlap only slightly, and that functional can close a real gap."]}, "run_times": {"this_property": ["HSE06 single point with band energies (4 atoms, 192 k-points, bands at 8 k-points): 23 s on 16 vCPUs (AMD EPYC).", "HSE06+SOC single point with band energies (4 atoms, 192 k-points, bands at 3 k-points): 3.3 min on 16 vCPUs (AMD EPYC).", "Together these used 59 vCPU-minutes."]}}